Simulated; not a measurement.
{"material": "amorphous C₅₁H₂₈Si₂₁ at 2.037 g/cm³", "nominal_atomic_percent": {"C": 51.0, "H": 28.0, "Si": 21.0}, "how_its_cells_were_made": "Learned potentials (NEPs) cooled 6 melts of about 123 atoms (starting temperature 3800 to 4000 K) at 8.3 to 8.8 K/ps, at the stated density. Of several coolings of each, the amorphous one of lowest energy was annealed by the learned potential PET-MAD. The amorphous ones were 5 from NEP89. VASP, in r²SCAN+rVV10 without spin, then relaxed each glass's atoms at 0 K. Springs hindered gas molecules from forming while it was hot. The density is an input. So fast a quench leaves far more dangling bonds than a real film has, and the composition may really crystallise or unmix.", "caution": "Some of these results are doubtful; see the notes after them.", "remarks": ["Some of these results are doubtful; see the notes after them."], "cell": "Number 2 of 5. One cell's values scatter about the glass's.", "atoms_in_the_cell": {"C": 64, "H": 36, "Si": 26}, "structure": {"method": "A learned potential's quench, last relaxed in r²SCAN+rVV10 by our DFT code.", "cubic_cell_side_angstrom": 10.776, "positions_angstrom": {"C": [[0.58, 4.06, 9.99], [2.82, 3.09, 0.08], [1.31, 8.28, 1.69], [4.52, 7.92, 3.15], [1.98, 3.69, 9.74], [0.09, 10.52, 3.6], [8.52, 2.54, 3.78], [9.1, 8.17, 5.36], [5.76, 7.81, 7.46], [9.02, 5.23, 7.33], [9.3, 7.03, 1.19], [9.59, 0.38, 10.31], [8.46, 1.87, 2.55], [8.77, 8.63, 6.67], [7.68, 2.7, 6.15], [8.41, 9.48, 2.6], [9.4, 8.26, 0.26], [1.82, 7.66, 9.49], [0.33, 10.56, 2.09], [3.04, 7.91, 8.55], [8.62, 1.57, 10.31], [0.95, 6.01, 3.42], [10.12, 4.83, 6.58], [5.08, 7.83, 6.14], [3.97, 8.77, 0.33], [1.1, 10.24, 9.42], [6.21, 2.45, 8.15], [7.7, 2.09, 4.83], [8.61, 5.88, 9.73], [2.15, 3.8, 6.0], [10.17, 5.22, 5.21], [1.38, 9.63, 1.64], [1.77, 6.91, 4.4], [6.12, 0.93, 1.17], [9.27, 9.81, 7.23], [7.08, 1.89, 7.26], [7.83, 6.93, 9.3], [5.91, 3.91, 7.88], [7.22, 9.86, 9.4], [5.45, 4.57, 4.87], [0.09, 4.02, 0.5], [10.23, 8.66, 9.91], [0.79, 8.81, 9.55], [7.24, 6.56, 3.65], [5.71, 1.91, 9.39], [0.23, 0.48, 9.81], [1.59, 4.11, 4.78], [1.68, 4.06, 7.32], [3.85, 1.12, 4.81], [0.36, 4.4, 7.54], [10.17, 10.76, 6.51], [6.8, 1.01, 4.47], [6.5, 8.1, 1.05], [2.55, 3.88, 8.48], [10.6, 4.52, 8.85], [8.81, 5.69, 0.46], [9.53, 4.42, 0.98], [2.45, 10.69, 8.94], [7.86, 5.77, 6.57], [2.8, 8.13, 7.14], [0.5, 4.98, 4.42], [9.3, 5.11, 8.73], [5.51, 0.11, 2.14], [3.71, 8.09, 6.04]], "H": [[6.6, 9.13, 4.45], [0.29, 10.25, 6.11], [9.6, 4.56, 2.07], [10.29, 0.63, 3.88], [0.57, 1.5, 9.6], [2.37, 2.12, 0.36], [4.84, 3.66, 4.82], [3.89, 0.05, 5.08], [2.76, 3.71, 0.99], [1.29, 6.75, 9.22], [3.12, 3.33, 5.96], [2.24, 10.1, 1.17], [6.56, 4.47, 8.58], [2.37, 6.22, 5.0], [4.12, 1.66, 5.72], [7.77, 5.54, 0.81], [2.66, 0.94, 9.22], [10.52, 0.79, 7.16], [9.66, 0.46, 5.67], [1.02, 10.55, 4.15], [4.76, 5.36, 5.2], [1.65, 5.56, 2.7], [9.14, 3.42, 3.93], [6.49, 0.38, 5.31], [2.51, 10.63, 7.84], [7.42, 0.87, 7.34], [5.74, 10.49, 7.06], [2.82, 1.36, 4.53], [2.24, 3.87, 3.94], [2.53, 9.6, 4.09], [1.05, 7.31, 5.13], [0.56, 0.81, 1.76], [8.7, 3.04, 6.39], [8.71, 2.15, 9.38], [1.75, 8.31, 6.89], [0.72, 3.59, 1.26]], "Si": [[4.19, 6.24, 2.1], [4.34, 4.49, 8.66], [6.87, 0.78, 10.22], [3.06, 8.24, 4.25], [9.06, 9.93, 9.0], [8.48, 2.77, 0.96], [7.51, 0.25, 2.9], [9.79, 8.98, 3.87], [5.93, 7.8, 4.4], [10.71, 7.3, 2.46], [5.15, 7.16, 0.19], [9.56, 9.98, 1.12], [7.56, 7.33, 7.51], [7.81, 7.69, 2.24], [6.67, 4.36, 6.26], [8.63, 6.42, 4.99], [3.83, 9.5, 9.42], [5.79, 9.58, 8.22], [5.16, 1.41, 3.51], [4.71, 3.07, 10.47], [6.07, 5.03, 3.14], [4.63, 6.82, 8.7], [5.08, 9.08, 1.77], [2.57, 7.57, 0.58], [7.55, 8.37, 10.41], [6.01, 2.9, 1.68]]}}, "density": {"method": "It's an input.", "g_per_cm3": 2.04}, "pressure": {"method": "The static pressure at that density, in r²SCAN+rVV10 by our DFT code.", "known_error": "It was within 1.5 GPa of VASP's in 19 films. It depends on the quench, and isn't a prediction of a deposited film's stress.", "gpa": 0.4}, "thermal_conductivity": {"method": "Calculated by the harmonic theory of Allen and Feldman, in r²SCAN+rVV10 without spin, by our plane-wave PAW DFT code. That relaxed the cell's atoms again at its volume, to 0.003 eV/Å, and found its force constants by perturbation theory, at 500 eV and the k-point (¼, ¼, ¼). They were interpolated to 4×4×4 wavevectors. The long-ranged forces of the Born charges are left out in this cell, where the filled and empty levels at that k-point, which may be a defect's, lie within 0.5 eV, and the levels there are smeared by 0.05 eV. A mode's diffusivity sums its couplings to the others by the heat flux, and we gave that sum's delta function a Gaussian's standard deviation of 1.9 meV, which is four spacings of the lower half of the modes. The modes have Bose–Einstein statistics, and the structure is frozen at every temperature. Anharmonicity, the long free paths of sound waves, any electrons' heat and a film's interfaces are left out.", "known_error": "It failed its check, and can read far too low. For 17 films of silicon nitride, silicon and carbon at room temperature, it gave a median 0.7 of the measured value, and 0.4 to 1.0 for eight in ten. It told them apart no better than one constant does. Hydrogenated silicon came out at a third of the measured value, and a bulk diamond-like carbon at under a tenth. Three carbon films read 0.8 to 1.5 at room temperature, and 0.4 to 0.9 at 100 K.", "cautions": ["Some of these results are doubtful; see the notes after them."], "at_300_k_w_per_m_k": 0.751, "along_x_y_and_z_at_300_k_w_per_m_k": [0.797, 0.517, 0.939], "by_temperature_w_per_m_k": {"100 K": 0.341, "150 K": 0.502, "200 K": 0.615, "250 K": 0.694, "300 K": 0.751, "400 K": 0.823, "500 K": 0.864, "600 K": 0.889}, "notes_on_the_results": {"cautions": ["In this cell, halving or doubling the Gaussian changes the value at 100 K by 12%."]}}, "notes_on_the_results": {"caution": ["Some or all of this glass's cells have partly unmixed, into domains about as wide as a cell. So the values can depend on the cell's size, and needn't be a uniform glass's."], "remarks": ["1 of the 6 melts ended with crystallites or stacked layers, and is left out."]}, "run_times": ["r²SCAN+rVV10 relaxation, perturbation theory and Allen–Feldman sums in our DFT code (126 atoms): 591 s on 16 vCPUs (AMD EPYC)."]}